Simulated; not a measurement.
{"formula": "KNaRu2O8", "space_group": "C2/m", "property": "relaxed structure and formation energy", "method": {"name": "r²SCAN", "program": "dft", "known_error": "On oxides and halides in our tests, it missed measured formation enthalpies by 0.07 eV per atom and volumes by 1% on average. Its competing phases and elements may have used any of our builds. Put on one zero, their energies agreed within 0.13 meV per atom in nine of ten, but about one magnetic run in fifty ended in another state."}, "notes": ["The hull is built from a list of measured and predicted phases of these elements, in the same method. Most of those were relaxed by a learned potential and then loosely by DFT, which in a few left the potential's cell as it was.", "In our tests the cohesive energies of 22 transition metals missed by 0.4 eV per atom on average, and a compound carries its elements' errors in proportion.", "A label such as O1 counts that element's sites, in the structure's order.", "The formation energy is relative to bcc K, bcc Na, hcp Ru and O₂ molecules.", "Our list of phases has no other structure of this formula, so none was compared.", "Without a U, r²SCAN can turn an insulating oxide or halide with moments into a metal.", "The calculation leaves out spin–orbit coupling, which is strong on Ru, and can change or remove the moments, and with them the order and any gap.", "r²SCAN can give a metal moments that are too large, or that the real one lacks, and can choose the wrong order."], "caution": "Some of these results are doubtful; see the notes after them.", "values": {"formation_energy_eV_per_atom": -1.159, "energy_above_hull_meV_per_atom": 44, "cohesive_energy_eV_per_atom": 4.26, "band_gap_eV": 0.0, "states_at_fermi_level_per_eV_per_atom": 0.41, "unenhanced_sommerfeld_coefficient_mJ_per_K2_per_mol_of_atoms": 0.96, "density_g_per_cm3": 3.44, "volume_Å3_per_atom": 15.79, "magnetic_order": "antiferromagnetic", "kind_of_order_is_decided_in_this_method": false, "net_moment_μB_per_formula_unit": 0.0, "dimensions_of_bonding": 3, "is_polar": false, "nearest_neighbours_Å": {"Ru–O": 1.72, "Na–O": 2.41, "K–O": 2.68}, "neighbours": {"K": "10 O (2 at 2.68, 4 at 2.93 and 4 at 3.23 Å) [4 more O at 3.78 Å]", "Na": "6 O (4 at 2.41 and 2 at 2.56 Å) [NaO₆ octahedron, angles 76 to 104°]", "Ru": "4 O (2 at 1.72 and 2 at 1.73 Å) [RuO₄ tetrahedron, angles 107 to 113°]", "O1": "1 Ru at 1.72 Å and 1 K at 2.68 Å", "O2": "1 Ru at 1.72 Å, 1 Na at 2.56 Å and 2 K at 3.23 Å", "O3": "1 Ru at 1.73 Å, 1 Na at 2.41 Å and 1 K at 2.93 Å"}, "shortest_distances_of_other_pairs_Å": {"Na–Ru": 3.59, "K–Ru": 3.61}, "lowest_mixture_of_other_formulas": [{"formula": "KRuO4", "space_group": "I4_1/a", "share_of_atoms": 0.5, "formation_energy_eV_per_atom": -1.226, "structure_is_from": "the Materials Project"}, {"formula": "NaRuO3", "space_group": "R-3", "share_of_atoms": 0.417, "formation_energy_eV_per_atom": -1.409, "structure_is_from": "our own calculations"}, {"formula": "O2", "space_group": "C2/m", "share_of_atoms": 0.083, "formation_energy_eV_per_atom": -0.028, "structure_is_from": "the Materials Project"}], "energy_above_that_mixture_meV_per_atom": 44}, "structure": {"cell": {"a": 10.559, "b": 5.719, "c": 6.726, "beta": 111.09}, "sites": [["K", "2a", 0, 0, 0], ["Na", "2d", 0, 0.5, 0.5], ["Ru", "4i", 0.2151, 0, 0.6866], ["O", "4i", 0.1608, 0, 0.4122], ["O", "4i", 0.3896, 0, 0.783], ["O", "8j", 0.1473, 0.2419, 0.7653]], "relaxed_in": "r²SCAN", "before_relaxation": {"source": "a calculated one from the Alexandria database", "space_group": "C2/m", "cell": {"a": 10.806, "b": 6.043, "c": 6.922, "beta": 111.01}, "sites": [["K", "2a", 0, 0, 0], ["Na", "2d", 0, 0.5, 0.5], ["Ru", "4i", 0.2093, 0, 0.6752], ["O", "4i", 0.1531, 0, 0.4047], ["O", "4i", 0.3828, 0, 0.7688], ["O", "8j", 0.1447, 0.2348, 0.755]]}}, "notes_on_the_results": {"notes": ["DFT reaches this structure both by itself and after a learned potential has taken the relaxation's first steps. No distortion of lower symmetry was looked for, except any that an order of spins or orbitals brings, so the crystal may be unstable against one.", "The states at the Fermi level are averaged over about 0.1 eV. Its bands overlap so little that this average may be what gives it most of them, so they and the Sommerfeld coefficient are only rough.", "Through its 6 O, Na shares corners with 6 Ru. Through its 4 O, Ru shares corners with 3 Na. That count leaves out K.", "The magnetic order is undecided, since the lowest states are too close to rank with confidence.", "Any gap is under 0.05 eV, as the valence and conduction bands touch or nearly do. They are at most 0.04 eV apart."]}, "run_times": {"relaxation_and_ground_state": ["The learned potential PET-MAD, first guess at the structure, which DFT may not use (12 atoms): 8 s on 4 vCPUs (AMD EPYC).", "r²SCAN single point, 7 runs (12 atoms): from 9 s (48 k-points, spin-polarised) to 22 s (100 k-points, spin-polarised, light settings) on 4 vCPUs (Intel Xeon), summing to 98 s.", "r²SCAN single point, 15 runs (spin-polarised): from 4 s (12 atoms, 128 k-points, light settings) to 32 s (12 atoms, 480 k-points) on 16 vCPUs, summing to 3.4 min.", "r²SCAN relaxation, 3 runs (12 atoms, spin-polarised, 7 steps): from 7 s (72 k-points) to 39 s (245 k-points) on 16 vCPUs, summing to 66 s.", "r²SCAN single point with band energies (24 atoms, 240 k-points, bands at 200 k-points, spin-polarised): 41 s on 16 vCPUs (Intel Xeon).", "Together these used 89 vCPU-minutes."]}}